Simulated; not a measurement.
{"material": "amorphous Ti₅₇Ta₂₆Zr₁₇", "family": "amorphous metals", "design": {"base": "Ti", "second": "Ta", "second_percent": 26, "third": "Zr", "third_percent": 17, "fourth": null, "fourth_percent": 0}, "nominal_atomic_percent": {"Ta": 26.0, "Ti": 57.0, "Zr": 17.0}, "method": "One cell of this glass, which learned potentials quenched from the melt and DFT then relaxed. One cell's values scatter about the glass's. So fast a quench leaves more disorder than a real glass has, and the composition may really crystallise or unmix. VASP then calculated the cells in r²SCAN at one k-point, without spin. A cell counts as relaxed if no force is over 0.15 eV/Å. For the moduli, our DFT code relaxed the atoms of this cell further, to a tolerance of 0.01 eV/Å, in r²SCAN at one k-point, at VASP's volume and with spin treated as in VASP. Atoms moved by up to 0.23 Å, so the moduli are of a slightly different structure from the other values'. Our DFT code then relaxed the atoms again under each of six strains, at ±1%. A cell gives no moduli if an atom then moves by over 0.15 Å. One k-point is coarse for a metal, so a finer mesh could move the moduli either way. The moduli are Voigt's averages, an upper bound. Neighbours are counted within the mean of their solid-angle shells, and their means are over the atoms. The mean bond length averages each kind of bond's median. The formation energy is from the elements' crystals and molecules, whose runs had their own cutoff and k-meshes, with no correction.", "check_against_measurements": {"summary": "Against measurements on amorphous metals, this method's mean error, and its root-mean-square error in a change, were: density 3% high and 9% (31 cases); Young's modulus 9% low and 17% (58 cases, and 2 with no value). Over amorphous materials of all sorts, they were 1% high and 2% for 50 bond lengths, and 1% high and 13% for 53 coordination numbers. No formation energy or thermal conductivity was compared. Magnetisations were compared almost only for alloys rich in Fe, Co and Ni. The spins start parallel, so a dilute alloy can keep a moment here and really be no ferromagnet, as Co₄₅Y₅₅ did, with 0.12 T. Moduli for which DFT relaxed the atoms under strain, as here, weren't compared with measurements. In those that were, a learned potential proposed how the atoms shift, which relaxes them less fully, and so gives stiffer values. So this record's method is probably further below measured moduli, on average, than that comparison shows.", "properties": {"density": {"bar": "missed, with an error in a change of 9%, against a bar of 5.5% and 80% for predicting no change", "least_change_taken_as_resolved": "10%"}, "Young's modulus": {"bar": "unchecked", "least_change_taken_as_resolved": "22%"}}}, "atoms_in_the_cell": {"Ta": 26, "Ti": 57, "Zr": 17}, "density_g_per_cm3": 7.998, "youngs_modulus_gpa": 66.62, "mean_coordination": 12.08, "mean_bond_length_angstrom": 2.966, "formation_energy_ev_per_atom": 0.16, "bulk_modulus_gpa": 117.894, "shear_modulus_gpa": 23.694, "failures": [], "structure_from_the_learned_potential": {"cubic_cell_side_angstrom": 12.332, "positions_angstrom": {"Ta": [[11.222, 6.902, 2.945], [7.866, 1.917, 1.247], [12.029, 1.911, 9.903], [11.705, 5.508, 5.503], [10.602, 3.947, 8.622], [5.568, 1.193, 5.569], [5.125, 10.356, 2.245], [9.11, 1.345, 9.266], [9.535, 4.734, 4.007], [8.513, 11.917, 11.53], [7.22, 11.847, 3.797], [9.528, 7.527, 5.158], [12.225, 4.296, 2.78], [3.846, 2.913, 6.962], [6.835, 1.973, 10.94], [7.736, 2.377, 4.073], [8.781, 7.544, 0.237], [8.876, 11.023, 8.197], [6.01, 12.327, 0.525], [9.177, 10.402, 5.497], [3.15, 9.927, 10.29], [3.274, 8.82, 3.768], [1.442, 0.406, 11.386], [0.189, 11.525, 1.332], [11.795, 2.673, 4.961], [11.707, 7.634, 0.262]], "Ti": [[6.492, 10.937, 6.613], [9.573, 12.029, 2.05], [0.715, 9.951, 11.447], [2.569, 2.065, 9.263], [6.597, 11.683, 9.766], [1.118, 0.563, 6.124], [10.135, 9.471, 3.005], [1.198, 5.632, 0.694], [4.875, 5.71, 6.808], [12.219, 8.453, 5.117], [10.07, 5.159, 1.084], [0.602, 1.445, 2.8], [7.892, 3.89, 9.071], [2.552, 5.006, 8.721], [10.951, 0.848, 7.315], [1.686, 6.543, 3.29], [3.159, 11.006, 0.368], [6.68, 3.563, 6.571], [7.142, 5.908, 5.025], [0.074, 4.72, 10.485], [3.646, 7.441, 8.643], [7.737, 9.909, 1.427], [4.596, 6.627, 4.114], [4.001, 5.511, 1.512], [8.401, 7.003, 2.74], [5.976, 1.518, 8.339], [0.259, 2.774, 0.363], [9.054, 5.779, 7.183], [9.447, 3.086, 6.374], [4.546, 8.632, 6.31], [12.1, 11.353, 4.144], [0.645, 9.136, 2.5], [2.36, 11.424, 3.088], [1.464, 7.223, 10.595], [1.948, 10.267, 5.672], [10.896, 0.686, 12.186], [1.13, 12.004, 8.758], [5.965, 7.488, 1.512], [5.27, 2.957, 0.748], [3.163, 1.149, 1.025], [11.659, 10.624, 6.882], [2.603, 3.446, 2.201], [7.518, 8.365, 6.998], [10.349, 10.077, 0.18], [8.102, 0.752, 6.508], [5.171, 1.113, 2.884], [11.299, 8.665, 10.032], [5.494, 9.472, 8.78], [2.955, 1.516, 4.538], [10.317, 2.442, 2.309], [2.367, 7.105, 6.053], [4.469, 11.176, 4.79], [9.995, 0.691, 4.628], [10.083, 8.463, 7.721], [11.016, 11.464, 9.847], [7.203, 4.558, 2.326], [4.254, 0.492, 10.672]], "Zr": [[2.927, 8.244, 0.853], [2.781, 3.686, 11.602], [9.762, 6.213, 10.201], [0.736, 3.243, 7.436], [9.689, 3.195, 11.403], [4.933, 3.782, 4.173], [8.285, 9.089, 10.2], [7.081, 5.068, 11.856], [1.379, 9.159, 8.256], [4.421, 6.616, 11.224], [5.051, 4.001, 9.547], [2.088, 4.309, 5.023], [6.742, 8.929, 4.252], [6.68, 6.648, 9.109], [3.783, 11.954, 7.625], [12.301, 6.502, 8.056], [5.653, 9.523, 11.697]]}}, "structure_relaxed_by_dft": {"cubic_cell_side_angstrom": 12.309, "positions_angstrom": {"Ta": [[11.258, 6.922, 2.953], [7.893, 2.056, 1.203], [12.058, 1.944, 9.816], [11.766, 5.505, 5.428], [10.606, 3.902, 8.482], [5.57, 1.272, 5.571], [5.136, 10.445, 2.21], [9.115, 1.276, 9.229], [9.509, 4.713, 3.993], [8.477, 11.833, 11.481], [7.264, 11.85, 3.823], [9.648, 7.491, 5.196], [12.231, 4.318, 2.721], [3.906, 3.004, 6.996], [6.871, 1.946, 10.952], [7.733, 2.374, 3.991], [8.563, 7.367, 0.182], [8.794, 10.926, 8.187], [6.1, 12.308, 0.617], [9.159, 10.371, 5.517], [3.145, 9.983, 10.234], [3.308, 8.849, 3.667], [1.404, 0.423, 11.461], [0.038, 11.575, 1.383], [11.727, 2.66, 5.002], [11.554, 7.549, 0.24]], "Ti": [[6.413, 10.872, 6.607], [9.445, 12.018, 1.96], [0.637, 9.971, 11.444], [2.658, 2.0, 9.182], [6.48, 11.571, 9.705], [1.196, 0.617, 6.231], [10.211, 9.559, 3.068], [1.214, 5.722, 0.661], [4.964, 5.784, 6.868], [0.022, 8.46, 5.079], [10.076, 5.062, 1.072], [0.632, 1.53, 2.765], [7.886, 3.842, 9.118], [2.48, 5.031, 8.83], [10.936, 0.809, 7.239], [1.714, 6.548, 3.317], [3.093, 10.895, 0.374], [6.646, 3.617, 6.678], [7.151, 5.864, 4.976], [0.003, 4.763, 10.514], [3.625, 7.47, 8.673], [7.734, 9.794, 1.431], [4.644, 6.638, 4.164], [3.941, 5.52, 1.594], [8.434, 7.068, 2.758], [5.94, 1.479, 8.369], [0.144, 2.779, 0.334], [8.984, 5.7, 7.114], [9.335, 2.995, 6.355], [4.485, 8.635, 6.28], [12.18, 11.374, 4.221], [0.649, 9.13, 2.39], [2.338, 11.417, 3.018], [1.394, 7.183, 10.519], [2.058, 10.298, 5.701], [10.81, 0.737, 12.072], [1.167, 11.981, 8.812], [5.903, 7.456, 1.548], [5.251, 3.0, 0.774], [3.181, 1.13, 1.084], [11.616, 10.506, 6.889], [2.696, 3.409, 2.215], [7.417, 8.207, 6.817], [10.285, 9.975, 0.257], [8.136, 0.633, 6.471], [5.195, 1.21, 2.908], [11.278, 8.666, 9.996], [5.537, 9.358, 8.734], [2.933, 1.513, 4.47], [10.34, 2.418, 2.287], [2.405, 6.8, 6.223], [4.465, 11.289, 4.693], [9.993, 0.632, 4.51], [9.93, 8.424, 7.761], [10.974, 11.457, 9.813], [7.21, 4.673, 2.255], [4.249, 0.535, 10.72]], "Zr": [[2.888, 8.17, 0.822], [2.694, 3.636, 11.609], [9.723, 6.229, 10.133], [0.824, 3.284, 7.42], [9.655, 3.254, 11.32], [4.993, 3.853, 4.209], [8.244, 9.094, 10.246], [7.016, 4.97, 11.8], [1.394, 9.19, 8.248], [4.391, 6.575, 11.233], [5.025, 3.986, 9.556], [2.088, 4.183, 4.924], [6.69, 8.985, 4.197], [6.745, 6.64, 9.149], [3.843, 11.932, 7.648], [12.207, 6.542, 7.953], [5.629, 9.475, 11.685]]}}, "run_times": ["tight r²SCAN relaxation in our DFT code, 5 runs (100 atoms): 45 to 141 s each on 16 vCPUs (AMD EPYC, Intel Xeon).", "r²SCAN relaxations in our DFT code at a strain of each sign, 20 runs (100 atoms): 90 to 331 s each on 16 vCPUs (AMD EPYC, Intel Xeon)."]}